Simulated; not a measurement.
{"formula": "La4Rh3Ga16", "space_group": "P4/mmm", "property": "orbital make-up of the electronic states", "method": {"name": "r²SCAN, with Löwdin's projections of the states", "program": "our DFT code", "known_error": "In our tests on 61 crystals, our DFT code and VASP agreed within 0.05 eV on a centre and 1 point on a share nine times in ten, but another choice of orbitals often changes a share by 10 to 60% of itself, and typically moves a centre by 0.1 eV, or by 0.3 for an early metal's d and 0.7 for a metal's p."}, "notes": ["Our DFT code projects the states on free atoms' orbitals, made orthogonal by Löwdin's method, and our own script averages over energy, so counts and shares are approximate.", "A shell's centre is the mean energy of the middle 80% of its filled states, over all its element's atoms, and its marks are the means around their 10% and 90% points. Its count includes its share of the bonds, so a formally empty shell has one too.", "Energies are from the Fermi level, and states are counted down to −12 eV, or −17 for La 5d, Ga 4s and Ga 4p. A shell may have gaps between its marks, so its centre is a mean and needn't be a level. Weight in a distant band can pull a mark far out, and the centre too.", "Densities of states are of both spins, and are converged to about 5%, except beside narrow peaks and in dips. Those at the Fermi level are averaged over about 0.1 eV, so beside a steep edge they take in its tail.", "The rest of the states lies in shells that aren't named, such as most elements' outer s, or in no orbital, as between the atoms. Most metals' empty p shells aren't projected on, so their neighbours' counts and shares take in part of that weight.", "The d shell of La is wide enough to take in part of the neighbours' states, so its weight in the filled states and at the Fermi level can be too high.", "The f shell of La is empty in the free atom, so its count is mixed in from other states, and its weight in the filled states and at the Fermi level depends much on the projection."], "structure": {"cell": {"a": 6.249, "c": 11.481}, "sites": [["La", "4i", 0, 0.5, 0.1958], ["Rh", "1a", 0, 0, 0], ["Rh", "2e", 0, 0.5, 0.5], ["Ga", "2g", 0, 0, 0.2258], ["Ga", "2h", 0.5, 0.5, 0.1887], ["Ga", "4j", 0.2884, 0.2884, 0], ["Ga", "8r", 0.2458, 0.2458, 0.3862]], "relaxed_in": "r²SCAN", "starting_structure": "a calculated one from the Alexandria database"}, "values": {"filled_shells": {"La 5d": {"electrons_per_atom": 2.5, "centre_eV": -2.63, "lower_mark_eV": -6.7, "upper_mark_eV": -0.6}, "La 4f": {"electrons_per_atom": 0.2, "centre_eV": -1.53, "lower_mark_eV": -4.8, "upper_mark_eV": -0.2}, "Rh 4d": {"electrons_per_atom": 8.3, "centre_eV": -2.75, "lower_mark_eV": -4.6, "upper_mark_eV": -1.3}, "Ga 4s": {"electrons_per_atom": 1.1, "centre_eV": -6.18, "lower_mark_eV": -9.1, "upper_mark_eV": -2.9}, "Ga 4p": {"electrons_per_atom": 1.9, "centre_eV": -3.13, "lower_mark_eV": -9.1, "upper_mark_eV": -0.6}}, "states_at_the_fermi_level_per_eV_per_atom": 0.18, "mean_states_per_eV_per_atom_in_ranges_from_the_fermi_level": {"−1.5 to 0 eV": 0.53, "−0.3 to 0 eV": 0.27, "0 to 0.3 eV": 0.18, "0 to 1.5 eV": 0.37}, "shares_at_the_fermi_level_percent": {"Ga 4p": 50, "La 5d": 17, "Rh 4d": 13, "Ga 4s": 11, "La 4f": 6, "the rest": 3}, "states_at_the_fermi_level_per_eV_per_atom_of_its_element": {"La 5d": 0.18, "La 4f": 0.059, "Rh 4d": 0.17, "Ga 4s": 0.027, "Ga 4p": 0.13}}, "ground_state": {"method": "r²SCAN", "program": "our DFT code", "energy_above_hull_meV_per_atom": 30, "magnetic_order": "none"}, "notes_on_the_results": {"notes": ["Within 1.5 eV of the Fermi level the density of states, per eV and atom and averaged over about 0.1 eV, is highest (0.84) at −1.40 eV. Within 1.5 eV of the Fermi level it is lowest (0.17) at +0.05 eV."]}, "run_times": {"this_property": ["Our DFT code, r²SCAN single point with density of states (23 atoms, 108 k-points, 726-point k-mesh for the density of states): 1.8 min on 16 vCPUs (Intel Xeon)."]}}